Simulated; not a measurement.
{"material": "amorphous Ge₃₈As₂₃Te₃₉", "nominal_atomic_percent": {"As": 23.0, "Ge": 38.0, "Te": 39.0}, "how_its_cells_were_made": "A learned potential (a NEP) cooled 6 melts of about 100 atoms (starting temperature 1200 K) at 0.7 K/ps, under 0.3 GPa, and another, PET-MAD, annealed them. VASP, in r²SCAN+rVV10 without spin, then relaxed each glass's atoms and volume at 0 K. The melts were cooled under a load, which was chosen to bring six trial glasses near their measured densities. So fast a quench leaves more disorder than a real glass has, and the composition may really crystallise or unmix.", "cell": "Number 3 of 6. One cell's values scatter about the glass's.", "atoms_in_the_cell": {"As": 22, "Ge": 37, "Te": 38}, "structure": {"method": "A learned potential's quench, last relaxed in r²SCAN+rVV10 by our DFT code.", "cubic_cell_side_angstrom": 14.226, "positions_angstrom": {"As": [[13.86, 10.4, 8.85], [6.74, 0.5, 9.97], [7.82, 3.44, 11.17], [0.73, 1.79, 12.31], [8.99, 11.95, 5.47], [5.97, 9.51, 4.72], [1.03, 7.67, 6.93], [9.08, 1.43, 10.31], [1.94, 9.5, 5.48], [13.09, 8.26, 7.88], [14.12, 1.53, 2.41], [5.8, 0.7, 3.32], [12.35, 12.12, 7.97], [12.43, 7.54, 4.01], [1.48, 4.0, 13.07], [7.84, 2.56, 13.48], [11.34, 4.24, 7.89], [0.39, 1.69, 8.15], [11.57, 3.69, 12.97], [9.12, 13.19, 7.62], [6.67, 13.39, 7.9], [1.88, 0.25, 3.23]], "Ge": [[6.47, 10.97, 8.55], [9.06, 12.94, 1.54], [6.24, 0.74, 13.66], [3.43, 10.76, 2.57], [9.47, 2.65, 8.2], [2.54, 5.15, 8.25], [3.75, 1.59, 2.22], [5.24, 9.11, 12.32], [7.42, 2.51, 2.94], [4.95, 1.66, 8.27], [8.86, 7.22, 4.06], [7.82, 4.07, 4.92], [8.69, 10.42, 0.67], [14.19, 9.42, 3.38], [13.56, 5.28, 13.2], [7.62, 10.14, 6.46], [4.13, 10.03, 8.32], [11.6, 8.17, 0.99], [6.83, 13.27, 12.0], [11.78, 12.03, 1.93], [13.24, 3.42, 9.18], [8.76, 6.61, 12.99], [7.05, 4.12, 1.01], [5.19, 11.58, 0.96], [6.62, 13.6, 1.44], [11.65, 8.78, 5.97], [4.2, 8.69, 6.23], [11.31, 11.21, 5.89], [9.84, 4.84, 11.61], [0.99, 3.5, 1.26], [12.81, 2.36, 11.33], [12.42, 12.19, 12.15], [10.21, 1.48, 13.86], [1.73, 3.28, 6.85], [0.25, 6.51, 4.93], [1.5, 9.17, 12.18], [1.91, 1.71, 10.09]], "Te": [[6.28, 6.3, 12.18], [12.22, 0.03, 10.42], [9.8, 1.43, 2.33], [12.87, 12.57, 4.31], [10.78, 6.13, 9.62], [13.29, 5.23, 1.59], [3.83, 3.56, 9.98], [11.24, 10.75, 9.95], [9.35, 13.03, 12.99], [3.79, 1.47, 13.8], [14.09, 3.94, 5.14], [9.15, 7.99, 6.76], [7.31, 4.0, 7.52], [12.99, 0.03, 0.51], [3.15, 4.13, 2.71], [9.15, 5.72, 1.16], [10.12, 9.68, 2.77], [10.23, 4.94, 4.5], [7.46, 9.72, 10.55], [1.77, 12.57, 1.49], [3.32, 8.38, 10.19], [4.6, 11.91, 12.58], [6.35, 6.1, 4.08], [10.05, 8.95, 12.98], [0.91, 11.7, 11.83], [13.44, 7.78, 12.15], [2.98, 8.64, 14.19], [0.4, 5.56, 9.74], [6.45, 9.19, 0.95], [4.46, 6.11, 6.55], [3.76, 2.02, 5.86], [4.89, 5.5, 0.33], [4.85, 11.88, 4.66], [2.05, 11.39, 7.43], [1.85, 7.38, 3.07], [3.42, 13.91, 9.58], [10.0, 1.04, 6.26], [13.44, 10.12, 0.79]]}}, "density": {"method": "The volume that VASP's r²SCAN+rVV10 gave after the learned potential's quench.", "known_error": "It was about 4% under the measured density in 32 chalcogenide glasses and films.", "g_per_cm3": 5.3}, "thermal_conductivity": {"method": "Calculated by the harmonic theory of Allen and Feldman, in r²SCAN+rVV10 without spin, by our plane-wave PAW DFT code. That relaxed the cell's atoms again at its volume, to 0.003 eV/Å, and found its force constants by perturbation theory, at 300 eV and Γ. They were interpolated to 4×4×4 wavevectors. The long-ranged forces of the Born charges are left out in this cell, where the filled and empty levels at that k-point, which may be a defect's, lie within 0.5 eV, and the levels there are smeared by 0.05 eV. A mode's diffusivity sums its couplings to the others by the heat flux, and we gave that sum's delta function a Gaussian's standard deviation of 0.38 meV, which is four spacings of the lower half of the modes. The modes have Bose–Einstein statistics, and the structure is frozen at every temperature. Anharmonicity, the long free paths of sound waves, any electrons' heat and a film's interfaces are left out.", "known_error": "It usually reads low, and it failed its check on changes. For about 35 chalcogenide glasses and films at room temperature, it gave a median of about 0.75 of the measured value, and 0.6 to 1.15 for eight in ten. Most bulk selenides read about 0.7, as did Ge₂Sb₂Te₅, the best-measured film, while one laboratory's films and two Te-rich glasses mostly read high. It followed the changes among bulk Ge–Ga–Se glasses, but among like tellurides it did worse than assuming none. Other temperatures are unchecked, and many such glasses soften or crystallise below 600 K.", "at_300_k_w_per_m_k": 0.161, "along_x_y_and_z_at_300_k_w_per_m_k": [0.17, 0.161, 0.152], "by_temperature_w_per_m_k": {"100 K": 0.147, "150 K": 0.155, "200 K": 0.158, "250 K": 0.16, "300 K": 0.161, "400 K": 0.162, "500 K": 0.162, "600 K": 0.162}}, "run_times": ["r²SCAN+rVV10 relaxation, perturbation theory and Allen–Feldman sums in our DFT code (97 atoms): 976 s on 16 vCPUs (AMD EPYC)."]}